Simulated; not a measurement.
{"formula": "Tl3Bi3PuS8", "space_group": "R-3m", "property": "Bader charges", "method": {"name": "r²SCAN+rVV10, with Bader's analysis of the density", "program": "our DFT code", "known_error": "In our tests on over 100 crystals, our DFT code's and VASP's mean charges of an element differed by 0.01 e in the median, and by about 0.3 e at most, in perchlorates, where our DFT code's match a calculation with all the electrons."}, "notes": ["A Bader charge is not an oxidation state: in a salt it's usually smaller, and in an alloy it also counts how the atoms share the space.", "Our own script averages the atoms' charges, and gives any maximum of the density on a bond between two like atoms of a non-metal or metalloid to those atoms.", "The values leave out spin–orbit coupling.", "The remaining notes are on the crystal's structure and ground state.", "A partly filled 5f shell has several states in r²SCAN, and a calculation can end in one that is up to 0.1 eV per atom above the lowest, with another gap and another ranking of the magnetic orders.", "r²SCAN puts the filled 5f levels of plutonium too high and the empty ones too low, so the real gap may be much wider than r²SCAN's.", "r²SCAN+rVV10 can choose the wrong magnetic order, or give one to a crystal that really has none."], "caution": "The crystal's structure or ground state is in some doubt; see the notes after the results.", "values": {"mean_charges_e": {"Tl": 0.63, "Bi": 1.36, "Pu": 1.93, "S": -0.99}, "mean_basin_volumes_Å3": {"Tl": 30.4, "Bi": 22.1, "Pu": 18.9, "S": 29.5}}, "structure": {"cell": {"a": 8.096, "c": 22.296}, "sites": [["Tl", "9d", 0.5, 0, 0.5], ["Bi", "9e", 0.5, 0, 0], ["Pu", "3a", 0, 0, 0], ["S", "6c", 0, 0, 0.2624], ["S", "18h", 0.1599, 0.8401, 0.0682]], "relaxed_in": "r²SCAN+rVV10", "starting_structure": "a calculated one from the Alexandria database"}, "ground_state": {"method": "r²SCAN+rVV10", "program": "our DFT code", "energy_above_hull_meV_per_atom": 27, "magnetic_order": "antiferromagnetic"}, "notes_on_the_results": {"notes": ["The basins leave out 2% of the cell, where the density is under 0.001 electrons per bohr³.", "The remaining notes are on the crystal's structure and ground state.", "The ground state's moments on plutonium are the spins alone, without the orbital moments that spin–orbit coupling brings. The real moments on plutonium, and their order, may be quite different, or they may vanish.", "The spins lie 8.1 Å or more apart and hardly couple, so they would be paramagnetic at all but the lowest temperatures.", "The ground state's band edges weren't searched for again with spin–orbit coupling, so its gap with that may be too wide."]}, "run_times": {"this_property": ["Our DFT code, r²SCAN+rVV10 single point with Bader charges (30 atoms, 64 k-points, spin-polarised): 5.9 min on 16 vCPUs (Intel Xeon)."]}}